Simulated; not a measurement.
{"formula": "CaBi2ZrO6", "space_group": "R3", "property": "infrared spectrum", "method": {"name": "r²SCAN, from the harmonic vibrations at Γ and the Born charges", "program": "dft", "known_error": "In our tests of r²SCAN on 200 measured infrared and Raman lines of 41 crystals, half of the frequencies were within 1.6% and nine in ten within 7%, soft ones worst, but no intensity was compared with a measurement."}, "notes": ["By symmetry, the optical modes are 9A + 9E, seen in both Raman and infrared spectra.", "Only a few kinds of bond are examined in naming a mode's motion, so it may also stretch others.", "The lines are at their harmonic, transverse frequencies. Stability away from Γ wasn't calculated. Intensities are areas, averaged over directions and for a mole of the formula as it's written. A relative one has the largest as 100. Brackets give the direction of the field that is absorbed. Only the main shares of the kinetic energy are given.", "r²SCAN can greatly overstate the polar distortion of a salt of Pb or Bi, and the frequencies and the static permittivity may then be well off.", "The values leave out spin–orbit coupling.", "The remaining notes are on the crystal's structure and ground state.", "With spin–orbit coupling a gap in r²SCAN is usually too narrow, so it needn't be nearer the real one than the gap without."], "caution": "Some of these results are doubtful; see the notes after them.", "structure": {"cell": {"a": 5.932, "c": 14.879}, "sites": [["Ca", "3a", 0, 0, 0], ["Bi", "3a", 0, 0, 0.2172], ["Bi", "3a", 0, 0, 0.714], ["Zr", "3a", 0, 0, 0.5042], ["O", "9b", 0.0148, 0.4199, 0.7804], ["O", "9b", 0.0271, 0.7503, 0.6087]], "relaxed_in": "r²SCAN", "starting_structure": "a calculated one from the Alexandria database"}, "values": {"infrared_active_lines": 18, "strongest_line_cm-1": 283, "its_intensity_km_per_mol": 1766, "total_intensity_km_per_mol": 10725, "highest_polar_longitudinal_frequency_cm-1": 649, "lines": [{"frequency_cm-1": 75, "symmetry": "E (⊥ c)", "relative_intensity": 18, "raman_active": true, "kinetic_energy": "Bi 84%"}, {"frequency_cm-1": 107, "symmetry": "A (∥ c)", "relative_intensity": 0, "raman_active": true, "kinetic_energy": "Bi 85%"}, {"frequency_cm-1": 140, "symmetry": "E (⊥ c)", "relative_intensity": 65, "raman_active": true, "kinetic_energy": "Bi 42%, O 29%, Zr 23%"}, {"frequency_cm-1": 149, "symmetry": "A (∥ c)", "relative_intensity": 37, "raman_active": true, "kinetic_energy": "O 53%, Bi 24%"}, {"frequency_cm-1": 216, "symmetry": "A (∥ c)", "relative_intensity": 19, "raman_active": true, "kinetic_energy": "O 68%, Ca 16%"}, {"frequency_cm-1": 235, "symmetry": "E (⊥ c)", "relative_intensity": 76, "raman_active": true, "kinetic_energy": "O 69%, Zr 16%"}, {"frequency_cm-1": 247, "symmetry": "A (∥ c)", "relative_intensity": 1, "raman_active": true, "kinetic_energy": "O 82%"}, {"frequency_cm-1": 251, "symmetry": "E (⊥ c)", "relative_intensity": 4, "raman_active": true, "kinetic_energy": "Ca 48%, O 37%"}, {"frequency_cm-1": 261, "symmetry": "A (∥ c)", "relative_intensity": 9, "raman_active": true, "kinetic_energy": "Ca 51%, Zr 19%, O 18%"}, {"frequency_cm-1": 283, "symmetry": "E (⊥ c)", "relative_intensity": 100, "raman_active": true, "kinetic_energy": "O 67%, Ca 18%"}, {"frequency_cm-1": 318, "symmetry": "E (⊥ c)", "relative_intensity": 36, "raman_active": true, "kinetic_energy": "O 93%"}, {"frequency_cm-1": 325, "symmetry": "A (∥ c)", "relative_intensity": 95, "raman_active": true, "kinetic_energy": "O 68%, Zr 28%"}, {"frequency_cm-1": 380, "symmetry": "E (⊥ c)", "relative_intensity": 26, "raman_active": true, "kinetic_energy": "O 98%"}, {"frequency_cm-1": 445, "symmetry": "E (⊥ c)", "relative_intensity": 19, "raman_active": true, "kinetic_energy": "O 94%", "motion": "stretches Zr–O"}, {"frequency_cm-1": 455, "symmetry": "A (∥ c)", "relative_intensity": 16, "raman_active": true, "kinetic_energy": "O 97%"}, {"frequency_cm-1": 484, "symmetry": "E (⊥ c)", "relative_intensity": 85, "raman_active": true, "kinetic_energy": "O 90%", "motion": "stretches Zr–O"}, {"frequency_cm-1": 526, "symmetry": "A (∥ c)", "relative_intensity": 0, "raman_active": true, "kinetic_energy": "O 98%"}, {"frequency_cm-1": 647, "symmetry": "A (∥ c)", "relative_intensity": 1, "raman_active": true, "kinetic_energy": "O 100%", "motion": "stretches Zr–O"}]}, "ground_state": {"method": "r²SCAN", "program": "dft", "energy_above_hull_meV_per_atom": 46, "magnetic_order": "none"}, "notes_on_the_results": {"notes": ["The second strongest line, at 325 cm⁻¹, is 95% as strong as the strongest, so a small error could make them change places.", "The Born charges, as means over directions and each element's atoms, are 2.57 for Ca, 4.44 for Bi, 4.75 for Zr and −2.70 for O. A line's dipole needn't follow from the mean Born charges, since their principal values run from −3.71 to −1.39 for O.", "The remaining notes are on the crystal's structure and ground state.", "Without spin–orbit coupling, a wide gap in r²SCAN of an oxide of Bi is typically within about 10% of the measured edge of absorption."]}, "run_times": {"this_property": ["r²SCAN DFPT Γ-point phonons, permittivity and Born charges with their ground state (10 atoms, 4×4×4 k-mesh, further k-points of its own for the field's response): 24 s on 16 vCPUs (Intel Xeon)."]}}